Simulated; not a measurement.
{"formula": "Cm2Tc2O7", "space_group": "Fd-3m", "property": "refractive index and optical absorption", "method": {"name": "r²SCAN by independent particles, moved to HSE06's gap, without excitons, local fields, phonons or spin–orbit coupling", "program": "dft", "known_error": "We have no test on magnets, and in our tests on 54 other crystals with direct gaps over 1.2 eV, it missed the refractive index measured below the gap by 3% on average."}, "notes": ["In a magnet one shift for all transitions is crude, and those within an ion's own shell, which colour many such crystals, are missing. Its magnetic order, with its orbitals, has less symmetry than the given structure, and so adds to any difference between polarisations. Domains, or warmth, would average that part out. With Cm, spin–orbit coupling could lower the edge by anything from almost nothing to about 1.2 eV, and no value from this spectrum is corrected for that. If p, d or f levels of Cm form a band edge, spin–orbit coupling mixes them, which can brighten a weak or forbidden transition, though not one that parity forbids. r²SCAN misplaces the f levels of Cm, so the transitions from or to them are unreliable.", "The onsets share the error of HSE06's gap. We have no test on such magnets, and in our tests on four magnetic dioxides of actinides HSE06 missed the measured gap by 0.3 eV on average.", "The remaining notes are on the crystal's structure and ground state.", "Nearly all the compounds of Cm from which the hull is built are copies of like elements' compounds, so a missing competing phase is likelier than usual.", "r²SCAN can choose the wrong magnetic order, or give one to a crystal that really has none."], "caution": "Some of these results are doubtful; see the notes after them.", "structure": {"origin_choice": 2, "cell": {"a": 10.408}, "sites": [["Cm", "16c", 0, 0, 0], ["Tc", "16d", 0.5, 0.5, 0.5], ["O", "8a", 0.125, 0.125, 0.125], ["O", "48f", 0.4191, 0.125, 0.125]], "relaxed_in": "r²SCAN", "starting_structure": "a guess, made by putting other elements into another crystal's structure, with its cell estimated from like compounds, by learned potentials and a fit to DFT's volumes"}, "values": {"refractive_index_at_long_wavelengths": 2.38, "electronic_permittivity": 5.69, "refractive_index_at_589_nm": 2.51, "abbe_number": 13, "onset_of_direct_absorption_at_1_per_μm_eV": 3.0, "onset_above_band_gap_eV": 0.23, "onset_of_direct_absorption_at_10_per_μm_eV": 3.22, "direct_absorption_at_589_nm_per_μm": 0, "efficiency_of_an_ideal_solar_cell_0.5_μm_thick_by_direct_absorption_percent": 4.4}, "ground_state": {"method": "r²SCAN", "program": "dft", "energy_above_hull_meV_per_atom": 0, "magnetic_order": "antiferromagnetic"}, "notes_on_the_results": {"notes": ["Every transition is moved up by 1.36 eV, which makes the least direct gap 2.89 eV, as in HSE06. The band gap in HSE06 is 2.77 eV, and without phonons nothing is absorbed between the two.", "The transition across r²SCAN's least direct gap is weak: its Kane energy 2|p|²/m is 0.03 eV, as a mean over polarisations. The first transition at that point whose mean Kane energy is 1 eV or more lies 2.90 eV higher.", "The polarisations' onsets lie close together: their spread, from where one reaches 1 per μm to where all do, is 0.02 eV.", "Up to 10 eV, the mean ε₂, smoothed by 0.1 eV, has peaks of 4.5 at 4.0 eV, 6.1 at 6.3 eV and 6.0 at 8.4 eV.", "Sunlight (AM1.5G) offers 3.3 mA/cm² above the band gap of 2.77 eV, of which a film 500 nm thick on a mirror, with no reflection at its front, absorbs 1.9 by direct transitions. With only the radiative loss of a perfect absorber with that gap, a film's efficiency would be 4.4%.", "The order of its spins splits polarisations that the given structure makes alike, so the spread of the onsets is unsure, and the birefringence may owe something to that order.", "The remaining notes are on the crystal's structure and ground state.", "In its magnetic order, a distortion shifts atoms by up to 0.03 Å, which is averaged out in the structure that is given.", "Without a U, the gap in r²SCAN of a compound with moments on an open d shell can be several times too narrow."]}, "run_times": {"this_property": ["HSE06 single point with band energies (44 atoms, 18 k-points, bands at 5 k-points, spin-polarised): 14 min on 32 vCPUs (Intel Xeon).", "r²SCAN single point with independent-particle optics, 2 runs (44 atoms, 64 k-points, spin-polarised): 3.3 min (1 k-point for the optics, 197 empty bands) and 37 min (260 empty bands, k·p interpolation between the k-points) on 16 vCPUs (Intel Xeon).", "Together these used 18 vCPU-hours."]}}